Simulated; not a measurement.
{"material": "amorphous SiO₂/largely crystalline HfO₂ with an oxide layer of 50% In and 50% Th", "family": "dipole layers between amorphous silica and largely crystalline hafnia", "design": {"dopant": "Th", "codopant": "In", "share": 50}, "added_cations_1e14_per_cm2": {"In": 3.63, "Th": 3.63}, "method": "Learned potentials made this structure. NEP89 quenched the two films, and PET-MAD relaxed them, and then, with every mass set to 25 u, melted the middle of the stack at 5000 K, held it at 3200 K for 4.5 ps, cooled it to 1400 K in 9 ps and then to 100 K, and relaxed it. r²SCAN at 500 eV (PAW, Γ point, dipole correction) then relaxed it for up to 12 steps, towards 0.12 eV/Å. Atoms tagged 0 stayed where the potentials put them, and those tagged 2 moved as one body. The undoped stacks' and crystalline oxides' values were calculated beforehand in the DFT code, with the same PAW files. A threshold shift is the vacuum step of a blank, which is the same stack with a layer of HfO₂, less this stack's.", "check_against_measurements": "This method missed its check: for six elements, differences between mean shifts were 0.32 V off, where 0.25 was allowed and predicting no change gives 0.44. That supports a large change's direction, and not its size. The other quantities are unchecked. No measured shift was compared for In. No measured shift was compared for Th.", "limits": "There is no silicon channel, gate metal or fixed charge, and the layer was put at the interface by hand. The potentials have no explicit long-range electrostatics. PET-MAD's energies favour large dipoles more than r²SCAN's do, so it probably exaggerates differences between layers. The slab's free faces can set its gap. The melt's height is fixed by an assumed volume for each oxide, which the added thickness mostly repeats.", "note": "This is one small glass. Its step scatters from glass to glass by 0.6 to 1.2 V, depending on the layer, so only the mean of many is a prediction. A state's shares are as the DFT code divides it among the atoms, and another division would give other shares.", "zero_of_the_shifts": "The blank only adds HfO₂ to HfO₂, which should shift nothing, yet its vacuum step lies 0.26 ± 0.05 V from that of the stack with no layer, for an unknown cause. So the zero of these shifts is unsure by about that much, and those from the blank were mostly more negative than the measured ones. This layer's mean shift is negative from the blank and positive from the stack with no layer, so the calculation doesn't show which way it moves a threshold.", "threshold_shift_of_all_cells_V": {"mean": -0.2, "standard_error": 0.065, "cells": 126, "mean_from_the_stack_with_no_layer": 0.063}, "r2SCAN": {"vacuum_step_hafnia_less_silica_eV": -2.504, "slab_gap_eV": 3.239, "highest_filled_state_shares": {"Si": 0.03, "O": 0.94, "Hf": 0.01, "In": 0.0, "Th": 0.02}, "lowest_empty_state_shares": {"Si": 0.05, "O": 0.53, "Hf": 0.05, "In": 0.36, "Th": 0.02}, "threshold_shift_V": 0.2, "largest_force_left_eV_per_angstrom": 0.117, "dopants": {"In": {"effective_coordination_number": 4.17, "oxygen_bond_angstrom": 2.115, "share_of_its_oxygens_on_Si": 0.5, "share_of_its_oxygens_on_Hf": 0.62}, "Th": {"effective_coordination_number": 5.8, "oxygen_bond_angstrom": 2.316, "share_of_its_oxygens_on_Si": 0.32, "share_of_its_oxygens_on_Hf": 0.68}}, "Si_O_Si_bridges": 38, "oxygens_on_one_Si": 20, "O_O_bonds": 0}, "structure_from_the_learned_potentials": {"cell_angstrom": [10.5, 10.5, 29.0], "elements": "Si O Si Si Si O O Si O O Si O O O O O Si O Si O O O O Si O Si Si O O O O Si O O O Si Si Si O O O Si Si Si Si O Si O O O O O O Si O O Si O O O O O O O O O Si O O Si O O Hf Hf O O O O Hf O Hf O O O O O O O Hf O O O O Hf Hf O O O Hf Hf O O Hf Hf O O O Hf O O O O O O O Hf Hf O Hf O O O O O O O O Hf O Hf O Hf Hf O O Hf O Hf O Hf O Hf Hf O O In O O O O O Th In Th O O O In O Th O In O Th O O", "tags": "0001010000011000011101010110001101000011101101101010110000110100111010112122212111221112112122221221222122112211222122111122111212112112212211111111111111111111111111", "positions_angstrom": [[4.517, 4.554, 6.007], [3.075, 4.313, 6.701], [4.161, 9.939, 6.025], [6.577, 9.056, 11.954], [8.043, 7.101, 6.09], [7.173, 5.439, 16.677], [4.951, 3.144, 5.351], [3.866, 0.668, 8.505], [1.1, 3.578, 8.368], [8.564, 9.489, 8.456], [5.426, 1.963, 6.368], [6.103, 5.581, 14.31], [4.489, 6.515, 16.213], [9.339, 2.092, 8.096], [1.422, 2.11, 6.26], [8.844, 5.83, 5.494], [1.598, 0.598, 6.841], [0.428, 3.162, 12.363], [1.128, 10.188, 15.312], [7.615, 8.841, 10.704], [9.036, 8.365, 6.152], [2.22, 8.005, 11.263], [6.899, 2.22, 6.934], [10.443, 7.446, 14.279], [2.257, 0.732, 8.319], [5.432, 5.459, 10.853], [9.07, 9.172, 10.032], [7.51, 6.721, 7.588], [4.508, 1.939, 7.722], [8.569, 0.456, 6.199], [2.556, 1.003, 12.301], [0.752, 7.26, 11.262], [5.689, 4.797, 7.114], [5.422, 3.868, 11.005], [2.621, 10.382, 5.805], [6.006, 6.187, 7.887], [9.541, 4.578, 6.209], [8.461, 1.982, 6.714], [2.669, 3.482, 10.959], [5.516, 6.022, 9.364], [10.188, 7.904, 10.177], [9.264, 9.726, 6.989], [1.681, 4.277, 11.873], [3.693, 7.649, 12.026], [1.624, 3.633, 6.814], [3.318, 2.017, 15.202], [5.725, 5.46, 15.875], [5.227, 0.574, 5.553], [4.1, 6.156, 11.509], [0.638, 4.596, 5.95], [1.037, 5.631, 11.232], [5.017, 7.252, 7.166], [10.177, 3.278, 15.631], [7.378, 1.353, 13.251], [9.304, 4.631, 7.843], [4.519, 5.859, 5.016], [5.155, 7.275, 5.539], [0.322, 10.137, 7.033], [3.326, 7.579, 13.585], [4.368, 0.7, 10.006], [6.736, 7.377, 5.155], [0.805, 1.005, 14.345], [4.384, 8.617, 5.118], [4.37, 9.854, 7.664], [10.432, 7.422, 12.666], [9.548, 3.558, 10.29], [9.332, 3.476, 11.909], [8.979, 3.137, 5.692], [5.034, 4.005, 16.178], [10.008, 3.449, 8.728], [9.807, 10.413, 10.82], [8.828, 4.736, 12.734], [3.694, 2.963, 22.463], [0.415, 3.998, 18.848], [8.937, 1.552, 21.978], [3.696, 1.59, 23.938], [1.947, 4.08, 22.161], [1.96, 10.08, 18.284], [0.195, 2.966, 22.459], [7.168, 2.719, 20.088], [5.394, 1.444, 19.855], [0.297, 8.967, 14.617], [5.443, 1.552, 21.977], [3.692, 6.85, 23.909], [1.888, 2.696, 18.111], [0.159, 8.045, 20.238], [3.78, 2.635, 20.394], [1.949, 9.337, 22.149], [3.56, 3.92, 17.752], [5.022, 4.954, 18.798], [7.195, 4.411, 23.982], [0.143, 2.7, 20.373], [3.691, 4.408, 23.984], [0.198, 8.22, 22.43], [5.443, 5.558, 23.547], [8.943, 4.077, 22.167], [9.645, 5.372, 18.006], [3.7, 9.646, 23.968], [8.948, 0.296, 23.555], [0.076, 9.27, 18.334], [5.442, 4.078, 22.172], [0.197, 4.411, 23.976], [7.197, 8.217, 22.434], [7.145, 9.27, 18.502], [0.194, 6.85, 23.901], [5.44, 6.805, 21.955], [7.327, 2.54, 16.788], [9.006, 6.645, 19.753], [5.452, 9.335, 22.152], [1.947, 6.81, 21.951], [2.606, 9.728, 15.737], [6.753, 6.088, 11.5], [7.192, 1.592, 23.939], [0.199, 9.648, 23.968], [0.197, 1.592, 23.929], [8.856, 1.394, 19.756], [3.699, 8.218, 22.431], [7.192, 6.851, 23.91], [1.685, 2.991, 14.804], [2.257, 5.073, 18.851], [0.144, 0.072, 16.583], [8.602, 0.191, 17.916], [8.939, 6.807, 21.952], [7.201, 9.647, 23.973], [7.242, 7.968, 20.295], [4.19, 10.413, 19.519], [10.422, 0.107, 19.818], [1.946, 5.558, 23.54], [8.851, 8.08, 18.229], [7.192, 2.964, 22.464], [9.436, 2.621, 18.206], [9.096, 1.597, 16.389], [8.944, 5.558, 23.542], [3.679, 7.526, 20.096], [4.822, 2.259, 18.044], [5.45, 0.296, 23.556], [1.95, 1.554, 21.976], [7.544, 6.29, 13.221], [8.947, 9.335, 22.15], [1.95, 0.296, 23.554], [7.084, 0.179, 19.921], [1.784, 6.756, 19.808], [5.603, 6.595, 19.834], [7.388, 5.477, 19.742], [2.368, 4.388, 16.098], [2.892, 6.077, 14.863], [1.519, 7.706, 18.045], [6.029, 2.194, 13.606], [6.701, 0.166, 12.334], [8.961, 6.873, 14.75], [2.296, 4.412, 13.418], [3.716, 8.898, 17.615], [6.975, 4.003, 18.309], [5.439, 1.628, 15.849], [5.685, 7.829, 18.29], [7.162, 8.238, 13.202], [0.146, 5.467, 20.251], [0.628, 0.704, 12.099], [8.546, 2.109, 12.365], [4.31, 2.085, 11.676], [8.006, 0.959, 14.716], [9.383, 5.258, 16.008], [5.774, 10.152, 17.141], [2.097, 1.142, 19.752], [4.972, 8.676, 11.712], [0.825, 6.358, 15.079]]}, "structure_after_r2SCAN": {"cell_angstrom": [10.5, 10.5, 29.0], "elements": "Si O Si Si Si O O Si O O Si O O O O O Si O Si O O O O Si O Si Si O O O O Si O O O Si Si Si O O O Si Si Si Si O Si O O O O O O Si O O Si O O O O O O O O O Si O O Si O O Hf Hf O O O O Hf O Hf O O O O O O O Hf O O O O Hf Hf O O O Hf Hf O O Hf Hf O O O Hf O O O O O O O Hf Hf O Hf O O O O O O O O Hf O Hf O Hf Hf O O Hf O Hf O Hf O Hf Hf O O In O O O O O Th In Th O O O In O Th O In O Th O O", "tags": "0001010000011000011101010110001101000011101101101010110000110100111010112122212111221112112122221221222122112211222122111122111212112112212211111111111111111111111111", "positions_angstrom": [[4.517, 4.554, 6.007], [3.075, 4.313, 6.701], [4.161, 9.939, 6.025], [6.57, 9.13, 11.905], [8.043, 7.101, 6.09], [7.123, 5.644, 16.563], [4.951, 3.144, 5.351], [3.866, 0.668, 8.505], [1.1, 3.578, 8.368], [8.564, 9.489, 8.456], [5.426, 1.963, 6.368], [6.035, 5.683, 14.196], [4.457, 6.726, 16.089], [9.339, 2.092, 8.096], [1.422, 2.11, 6.26], [8.844, 5.83, 5.494], [1.598, 0.598, 6.841], [0.437, 3.272, 12.354], [1.03, 10.326, 15.216], [7.656, 8.884, 10.716], [9.036, 8.365, 6.152], [2.258, 8.041, 11.128], [6.899, 2.22, 6.934], [10.434, 7.633, 14.144], [2.257, 0.732, 8.319], [5.462, 5.519, 10.849], [9.094, 9.2, 10.011], [7.51, 6.721, 7.588], [4.508, 1.939, 7.722], [8.569, 0.456, 6.199], [2.543, 1.107, 12.39], [0.792, 7.303, 11.139], [5.689, 4.797, 7.114], [5.473, 3.933, 11.035], [2.621, 10.382, 5.805], [6.006, 6.187, 7.887], [9.541, 4.578, 6.209], [8.461, 1.982, 6.714], [2.686, 3.529, 10.948], [5.468, 6.035, 9.345], [10.211, 7.94, 10.08], [9.264, 9.726, 6.989], [1.682, 4.357, 11.818], [3.711, 7.739, 11.93], [1.624, 3.633, 6.814], [3.25, 2.215, 15.31], [5.674, 5.65, 15.771], [5.227, 0.574, 5.553], [4.149, 6.218, 11.535], [0.638, 4.596, 5.95], [1.054, 5.674, 11.101], [5.017, 7.252, 7.166], [10.154, 3.475, 15.58], [7.358, 1.431, 13.203], [9.304, 4.631, 7.843], [4.519, 5.859, 5.016], [5.155, 7.275, 5.539], [0.322, 10.137, 7.033], [3.315, 7.759, 13.483], [4.348, 0.71, 10.012], [6.736, 7.377, 5.155], [0.735, 1.216, 14.364], [4.384, 8.617, 5.118], [4.37, 9.854, 7.664], [10.486, 7.447, 12.551], [9.547, 3.591, 10.284], [9.34, 3.55, 11.903], [8.979, 3.137, 5.692], [4.977, 4.202, 16.098], [10.008, 3.449, 8.728], [9.838, 10.429, 10.815], [8.822, 4.805, 12.732], [3.636, 3.149, 22.379], [0.355, 4.18, 18.76], [8.88, 1.738, 21.894], [3.639, 1.776, 23.854], [1.889, 4.267, 22.077], [1.915, 10.264, 18.173], [0.138, 3.152, 22.374], [7.12, 2.905, 19.996], [5.34, 1.623, 19.779], [0.231, 9.216, 14.301], [5.385, 1.738, 21.893], [3.634, 7.036, 23.824], [1.83, 2.862, 18.028], [0.112, 8.215, 20.162], [3.715, 2.812, 20.308], [1.892, 9.523, 22.065], [3.488, 4.093, 17.653], [4.953, 5.164, 18.694], [7.137, 4.597, 23.898], [0.098, 2.88, 20.289], [3.634, 4.594, 23.899], [0.14, 8.407, 22.345], [5.385, 5.745, 23.463], [8.885, 4.264, 22.082], [9.568, 5.552, 17.929], [3.643, 9.833, 23.883], [8.89, 0.482, 23.471], [0.064, 9.401, 18.267], [5.385, 4.264, 22.087], [0.139, 4.597, 23.892], [7.14, 8.403, 22.35], [7.085, 9.463, 18.412], [0.136, 7.036, 23.817], [5.382, 6.992, 21.871], [7.312, 2.759, 16.665], [8.941, 6.825, 19.666], [5.394, 9.521, 22.068], [1.889, 6.996, 21.867], [2.489, 9.818, 15.636], [6.816, 6.177, 11.409], [7.134, 1.779, 23.855], [0.141, 9.834, 23.883], [0.139, 1.778, 23.844], [8.796, 1.572, 19.662], [3.641, 8.404, 22.347], [7.134, 7.037, 23.826], [1.642, 3.164, 14.758], [2.202, 5.24, 18.773], [0.004, 0.088, 16.479], [8.478, 0.426, 17.83], [8.881, 6.993, 21.868], [7.144, 9.834, 23.889], [7.187, 8.153, 20.211], [4.111, 10.616, 19.464], [10.36, 0.282, 19.71], [1.888, 5.745, 23.456], [8.796, 8.277, 18.154], [7.134, 3.15, 22.38], [9.412, 2.781, 18.118], [9.06, 1.762, 16.307], [8.887, 5.744, 23.458], [3.619, 7.697, 20.017], [4.824, 2.472, 17.978], [5.392, 0.482, 23.472], [1.893, 1.74, 21.892], [7.52, 6.378, 13.162], [8.889, 9.522, 22.066], [1.892, 0.482, 23.469], [7.02, 0.352, 19.857], [1.735, 6.907, 19.74], [5.541, 6.786, 19.745], [7.324, 5.667, 19.642], [2.295, 4.617, 16.029], [2.859, 6.255, 14.748], [1.472, 7.858, 17.985], [6.001, 2.28, 13.538], [6.693, 0.243, 12.286], [8.958, 7.049, 14.621], [2.272, 4.576, 13.361], [3.661, 9.059, 17.501], [6.907, 4.199, 18.199], [5.415, 1.829, 15.794], [5.625, 8.019, 18.209], [7.079, 8.317, 13.187], [0.082, 5.642, 20.173], [0.647, 0.706, 12.104], [8.534, 2.189, 12.341], [4.324, 2.147, 11.632], [7.967, 1.064, 14.676], [9.373, 5.461, 15.921], [5.667, 10.338, 17.063], [2.031, 1.316, 19.672], [4.986, 8.754, 11.595], [0.829, 6.67, 15.081]]}, "run_times": ["melt and quench of 2 cells with the learned potential PET-MAD, 64 runs (166 atoms): 2,127 to 7,478 s each on 4 vCPUs (AMD EPYC, Intel Xeon).", "r²SCAN relaxation, 128 runs (166 atoms): 109 to 1,569 s each on 16 vCPUs (AMD EPYC, Intel Xeon).", "HSE06 single point, 4 runs (166 atoms): 486 to 1,029 s each on 16 vCPUs (AMD EPYC, Intel Xeon)."]}